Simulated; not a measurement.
{"formula": "VF3·3H2O", "space_group": "R3m", "property": "phonon spectrum", "method": {"name": "harmonic phonons by finite displacements in r²SCAN+U+rVV10", "program": "The DFT code for the forces and phonopy 4.13 for the interpolation, with our own scripts for the force constants and sums", "known_error": "In our tests of r²SCAN on magnetic insulators, mostly with a U, the highest optical frequency at Γ, without any longitudinal shift, was typically 1% from the measured one and at worst 35% (17 crystals), and the entropy, which lacks the spins' part, up to 22% too low (4)."}, "notes": ["The force constants are from frozen waves at 4 distinct wavevectors, on a superlattice that is at least 9 Å across.", "The LO–TO splitting is from Born charges and ε∞ found by perturbation theory with PBEsol+U, on the crystal as relaxed in PBEsol+U, with a U of 2.4 eV on V, so the longitudinal modes and the highest frequency are less sure than the rest.", "The optical frequencies at Γ are without the shift of the longitudinal modes.", "The sums over the modes are given whether or not the crystal survives to each temperature, and leave out anharmonicity, thermal expansion and the spins' part.", "The low modes, which move whole molecules or free atoms against one another, weren't tested against measurement.", "An instability between the calculated wavevectors could be missed, as could a weak one to a uniform strain.", "The Debye temperature is that of a Debye spectrum with the same mean frequency, and can lie far from the usual one, which rests on the sound waves.", "The dispersion's lines are in the reciprocal axes of the conventional cell, and run from Γ up to the wave that doubles the primitive cell. A point with * is interpolated, which is least sure for the lowest branches, and can make a real mode imaginary. At ζ = 0 the longitudinal modes have their shift for that direction. On a superlattice under 10 Å across, a low mode with * can be off by half or more, as one was in our test of HfVGe. Here the interpolation may well make the lowest modes too soft.", "Wavevectors q are in the reciprocal axes of the conventional cell.", "The remaining notes are on the crystal's structure and ground state.", "In our tests on oxides, the gap in r²SCAN with a U missed measured ones by 0.5 eV on average, and was about as often too wide as too narrow.", "r²SCAN+U+rVV10 can choose the wrong magnetic order, or give one to a crystal that really has none."], "caution": "Some of these results are doubtful; see the notes after them.", "values": {"has_imaginary_modes": false, "highest_frequency_cm-1": 3480, "optical_frequencies_at_gamma_cm-1": [73, 122, 122, 165, 165, 208, 222, 284, 284, 326, 326, 327, 403, 403, 466, 512, 512, 527, 588, 621, 739, 739, 781, 781, 809, 896, 896, 1625, 1625, 1665, 3240, 3240, 3257, 3317, 3335, 3335], "highest_longitudinal_frequency_at_gamma_cm-1": 3480, "frequencies_at_zone_boundary_cm-1": {"q = (1/2, 0, 1/2)": [46, 59, 103, 108, 148, 154, 171, 180, 196, 229, 245, 261, 320, 328, 356, 395, 406, 479, 506, 520, 530, 640, 666, 681, 744, 794, 807, 835, 874, 905, 1627, 1636, 1658, 3241, 3258, 3273, 3313, 3347, 3412], "q = (0, 1/2, 1)": [60, 72, 116, 125, 132, 157, 188, 195, 200, 222, 244, 283, 295, 328, 330, 385, 418, 488, 506, 519, 547, 582, 606, 732, 751, 788, 810, 858, 877, 878, 1620, 1642, 1667, 3246, 3257, 3271, 3315, 3344, 3424], "q = (0, 0, 3/2)": [73, 73, 76, 119, 119, 181, 181, 196, 211, 263, 269, 269, 272, 308, 308, 416, 416, 496, 509, 509, 528, 615, 615, 726, 729, 729, 839, 874, 874, 875, 1620, 1620, 1692, 3248, 3248, 3257, 3353, 3353, 3409]}, "dispersion_cm-1": {"(ζ, 0, 0)": {"ζ = 0": [0, 0, 0, 73, 122, 128, 165, 166, 208, 222, 284, 303, 326, 327, 346, 403, 436, 466, 512, 527, 550, 588, 621, 739, 746, 781, 805, 809, 896, 897, 1625, 1628, 1665, 3240, 3257, 3284, 3317, 3335, 3480], "ζ = 3/4*": [57, 73, 76, 119, 135, 159, 185, 185, 205, 236, 249, 270, 302, 313, 337, 394, 411, 493, 512, 515, 544, 588, 602, 718, 768, 780, 821, 851, 872, 888, 1624, 1625, 1679, 3245, 3257, 3258, 3330, 3349, 3414], "ζ = 3/2": [60, 72, 116, 125, 132, 157, 188, 195, 200, 222, 244, 283, 295, 328, 330, 385, 418, 488, 506, 519, 547, 582, 606, 732, 751, 788, 810, 858, 877, 878, 1620, 1642, 1667, 3246, 3257, 3271, 3315, 3344, 3424]}, "(ζ, ζ, 0)": {"ζ = 0": [0, 0, 0, 73, 122, 128, 165, 166, 208, 222, 284, 303, 326, 327, 346, 403, 436, 466, 512, 527, 550, 588, 621, 739, 746, 781, 805, 809, 896, 897, 1625, 1628, 1665, 3240, 3257, 3284, 3317, 3335, 3480], "ζ = 1/3*": [45, 91, 106, 113, 140, 154, 176, 192, 199, 225, 241, 254, 323, 329, 353, 391, 414, 488, 507, 515, 552, 584, 609, 735, 752, 784, 806, 843, 877, 892, 1624, 1640, 1660, 3244, 3258, 3281, 3302, 3344, 3442], "ζ = 1/2": [60, 72, 116, 125, 132, 157, 188, 195, 200, 222, 244, 283, 295, 328, 330, 385, 418, 488, 506, 519, 547, 582, 606, 732, 751, 788, 810, 858, 877, 878, 1620, 1642, 1667, 3246, 3257, 3271, 3315, 3344, 3424]}, "(0, 0, ζ)": {"ζ = 0": [0, 0, 0, 73, 122, 122, 165, 165, 209, 236, 284, 284, 326, 326, 327, 403, 403, 481, 512, 512, 533, 621, 739, 739, 781, 781, 792, 809, 896, 896, 1625, 1625, 1665, 3240, 3240, 3257, 3335, 3335, 3376], "ζ = 3/4*": [27, 27, 79, 123, 123, 140, 171, 171, 209, 248, 280, 280, 306, 306, 306, 399, 399, 486, 515, 525, 525, 620, 620, 688, 796, 796, 821, 834, 885, 885, 1623, 1623, 1680, 3243, 3243, 3257, 3347, 3347, 3377], "ζ = 3/2": [73, 73, 76, 119, 119, 181, 181, 196, 211, 263, 269, 269, 272, 308, 308, 416, 416, 496, 509, 509, 528, 615, 615, 726, 729, 729, 839, 874, 874, 875, 1620, 1620, 1692, 3248, 3248, 3257, 3353, 3353, 3409]}}, "density_of_states": {"bin_width_cm-1": 200, "percent_of_modes": [21, 20, 14, 12, 10, 0, 0, 0, 8, 0, 0, 0, 0, 0, 0, 0, 13, 2]}, "mean_frequency_cm-1": 960, "mean_frequency_by_element_cm-1": {"V": 311, "O": 448, "H": 1670, "F": 268}, "debye_temperature_of_the_mean_frequency_K": 1842, "widest_gap_cm-1": 1547, "branch_groups": [{"branches": 15, "range_cm-1": [0, 365], "kinetic_energy_percent": {"F": 44, "O": 40, "V": 12}}, {"branches": 2, "range_cm-1": [385, 436], "kinetic_energy_percent": {"F": 58, "O": 31}}, {"branches": 4, "range_cm-1": [466, 555], "kinetic_energy_percent": {"O": 37, "F": 28, "V": 25}}, {"branches": 9, "range_cm-1": [582, 905], "kinetic_energy_percent": {"H": 93}}, {"branches": 2, "range_cm-1": [1619, 1642], "kinetic_energy_percent": {"H": 93}}, {"branches": 1, "range_cm-1": [1657, 1692], "kinetic_energy_percent": {"H": 94}}, {"branches": 3, "range_cm-1": [3239, 3290], "kinetic_energy_percent": {"H": 94}}, {"branches": 2, "range_cm-1": [3297, 3353], "kinetic_energy_percent": {"H": 94}}, {"branches": 1, "range_cm-1": [3371, 3480], "kinetic_energy_percent": {"H": 94}}], "zero_point_energy_meV_per_atom": 178.6, "vibrational_free_energy_meV_per_atom": {"50 K": 178, "100 K": 177, "200 K": 170, "298 K": 158, "600 K": 95, "1000 K": -31}, "vibrational_entropy_J_per_K_mol_atoms": {"50 K": 1.3, "100 K": 4.0, "200 K": 9.4, "298 K": 14.2, "600 K": 25.2, "1000 K": 35.0}, "isochoric_heat_capacity_J_per_K_mol_atoms": {"50 K": 2.4, "100 K": 5.6, "200 K": 10.4, "298 K": 13.4, "600 K": 17.9, "1000 K": 20.4}, "isochoric_specific_heat_at_298_K_J_per_g_K": 1.08, "mean_on_site_force_constant_N_per_m": {"V": 414, "O": 581, "H": 246, "F": 110}, "rms_displacement_along_one_axis_at_298_K_Å": null, "rms_displacement_along_one_axis_at_0_K_Å": null, "rms_displacement_by_axis_at_298_K_Å": null}, "structure": {"cell": {"a": 7.259, "c": 7.666}, "sites": [["V", "3a", 0, 0, 0], ["O", "9b", 0.1308, 0.8692, 0.1509], ["H", "18c", 0.0618, 0.3476, 0.1691], ["F", "9b", 0.2053, 0.7947, 0.5272]], "relaxed_in": "r²SCAN+U+rVV10 (U = 1 eV on V)", "starting_structure": "a calculated one from the Materials Project"}, "ground_state": {"method": "r²SCAN+U+rVV10", "program": "dft", "energy_above_hull_meV_per_atom": 0, "magnetic_order": "antiferromagnetic", "kind_of_order_is_decided_in_this_method": false}, "notes_on_the_results": {"notes": ["No mode is imaginary at the wavevectors that were calculated. Between them the interpolation dips to 10i cm⁻¹ in a few modes, which is probably its own error. Calculated directly at q = (1/8, 1/8, 0), where it gave 10i, the lowest mode is 22 cm⁻¹.", "The zone's boundary is listed only where a wave doubles the cell. The softest mode there has 33% of its kinetic energy on F, 32% on V and 31% on O, and moves the atoms mostly perpendicular to c.", "The displacements are unsettled and may be far off, and the sums at 50 to 200 K are less sure than the rest, since they rest on the longest waves, which the interpolation makes too soft.", "The forces are those of its calculated antiferromagnetic order at 0 K.", "The remaining notes are on the crystal's structure and ground state.", "The magnetic order is undecided, since the lowest states are too close to rank with confidence.", "The gap depends on the order: in r²SCAN+U+rVV10 and on the same k-points, another state, with a net moment of 2.0 μB per formula unit, has a gap that is 0.16 eV narrower."]}, "run_times": {"this_property": ["r²SCAN+U+rVV10 single point, 87 runs (spin-polarised): from 6 s (26 atoms, 128 k-points) to 5.6 min (208 atoms, 16 k-points) on 16 vCPUs, summing to 1.9 h.", "PBEsol+U single point, 2 runs (26 atoms, 50 k-points, spin-polarised): 9 to 19 s each on 4 vCPUs (Intel Xeon).", "PBEsol+U search for the lowest filling of the orbitals (26 atoms, 16 k-points, spin-polarised, light settings): 43 s on 4 vCPUs (Intel Xeon).", "PBEsol+U relaxation, 3 runs (26 atoms, spin-polarised): from 6 s (162 k-points, 2 steps) to 25 s (50 k-points, 14 steps) on 16 vCPUs, summing to 39 s.", "PBEsol+U single point with band energies, 2 runs (26 atoms, 162 k-points, spin-polarised): 17 s (bands at 33 k-points) and 20 s (bands at 11 k-points) on 16 vCPUs (Intel Xeon).", "PBEsol+U DFPT permittivity and Born charges with their ground state (26 atoms, 4×4×4 k-mesh, further k-points of its own for the field's response, spin-polarised): 17 s on 16 vCPUs (Intel Xeon).", "phonopy, phonon spectrum and thermal properties from given force constants (13 atoms): 5 s on 4 vCPUs (Intel Xeon).", "phonopy, phonon density of states from given force constants (13 atoms): 3 s on 4 vCPUs (Intel Xeon).", "phonopy, phonon dispersion from given force constants (13 atoms): 2 s on 4 vCPUs (Intel Xeon).", "Together these used 31 vCPU-hours."]}}